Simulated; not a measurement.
{"formula": "EuCuSn2", "space_group": "Cmcm", "property": "electric field gradients and quadrupole couplings", "method": {"name": "r²SCAN", "program": "dft", "known_error": "In our tests on 74 crystals, none a known magnet or with a U, 83 quadrupole couplings lay typically 10% from the measured ones, but small ones can be far off, and in four salts with nearly degenerate d orbitals Fe's Mössbauer splittings were mostly 1.6 to 3 times too large."}, "notes": ["The gradients are for atoms at rest. Vzz is the tensor's principal value of largest size. A coupling is the size of eQVzz/h, for the isotope's tabulated quadrupole moment Q (Stone, IAEA, INDC(NDS)-0833, 2021). A site's number counts its element's sites in the structure's order.", "Spin–orbit coupling is left out, which can move the gradients at and beside Eu and Sn. In our tests it moved some heavy elements' by next to nothing, and Bi's in Bi₂Se₃ by over half.", "We haven't compared a gradient at Eu with measurement, so the known error doesn't cover it.", "The gradients are those of the magnetic state, whose order, uneven filling of the orbitals or slight distortion can give a site a gradient or an asymmetry that the structure's symmetry forbids. Where it makes a site's atoms differ, the largest is given. An NQR line leaves out the hyperfine field of that order, which would split it.", "The remaining notes are on the crystal's structure and ground state.", "r²SCAN puts Eu's filled 4f levels too high, which narrows the gap of a compound of divalent Eu or closes it, and its volume can be 5% too small.", "r²SCAN can choose the wrong magnetic order in a metal."], "caution": "Some of these results are doubtful; see the notes after them.", "structure": {"cell": {"a": 4.503, "b": 19.188, "c": 4.522}, "sites": [["Eu", "4c", 0, 0.108, 0.25], ["Cu", "4c", 0, 0.3249, 0.25], ["Sn", "4c", 0, 0.4567, 0.25], ["Sn", "4c", 0, 0.7491, 0.25]], "relaxed_in": "r²SCAN", "starting_structure": "a calculated one from the Materials Project"}, "values": {"sites": {"Eu": {"Vzz_1e21_V_per_m2": 3.95, "asymmetry": 0.68, "isotope": "151Eu", "quadrupole_coupling_size_MHz": 86.3, "highest_NQR_line_MHz": 24.1}, "Cu": {"Vzz_1e21_V_per_m2": -0.92, "asymmetry": 0.45, "Vzz_axis": "along b (towards a neighbouring Sn)", "isotope": "63Cu", "quadrupole_coupling_size_MHz": 4.89, "highest_NQR_line_MHz": 2.52}, "Sn1": {"Vzz_1e21_V_per_m2": 9.15, "asymmetry": 0.13}, "Sn2": {"Vzz_1e21_V_per_m2": -18.1, "asymmetry": 0.03}}}, "ground_state": {"method": "r²SCAN", "program": "dft", "energy_above_hull_meV_per_atom": 0, "magnetic_order": "antiferromagnetic"}, "notes_on_the_results": {"notes": ["By Löwdin's projections, Cu's d orbitals hold 9.74 electrons, and dxy + dx²−y² − (dxz + dyz)/2 − dz² is −0.01, with z along the axis of Vzz. These counts move charge from anions to cations, so they compare only between sites with like neighbours, and to about 0.03 electron. A positive imbalance makes Vzz more positive, but uneven p orbitals, which aren't counted, often outweigh it.", "At Eu, Sn1 and Sn2, a coarser mesh of k-points may change the gradient by up to a quarter, or by 0.04 × 10²¹ V/m² where it is small.", "The remaining notes are on the crystal's structure and ground state.", "Spin–orbit coupling takes the ground state's density of states at the Fermi level from 0.46 to 0.66 per eV per atom. So large a change may come from a sharp peak, and is then unreliable."]}, "run_times": {"this_property": ["r²SCAN single point with electric field gradients, 2 runs (16 atoms, spin-polarised): 83 s (252 k-points) and 12 min (605 k-points) on 16 vCPUs (AMD EPYC).", "r²SCAN single point (16 atoms, 288 k-points, spin-polarised): 2.2 min on 16 vCPUs (AMD EPYC).", "Together these used 4.3 vCPU-hours."]}}